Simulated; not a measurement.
{"formula": "Sr3EuCl8", "space_group": "I4/mmm", "property": "orbital make-up of the electronic states", "method": {"name": "r²SCAN+rVV10, with Löwdin's projections of the states", "program": "our DFT code", "known_error": "In our tests on 61 crystals, our DFT code and VASP agreed within 0.05 eV on a centre and 1 point on a share nine times in ten, but another choice of orbitals often changes a share by 10 to 60% of itself, and typically moves a centre by 0.1 eV, or by 0.3 for an early metal's d and 0.7 for a metal's p."}, "notes": ["Our DFT code projects the states on free atoms' orbitals, made orthogonal by Löwdin's method, and our own script averages over energy, so counts and shares are approximate.", "A shell's centre is the mean energy of the middle 80% of its filled states, over all its element's atoms, and its marks are the means around their 10% and 90% points. Its count includes its share of the bonds, so a formally empty shell has one too.", "Energies are from the valence-band top, and states are counted down to −12 eV, or −17 for Eu 5d and Cl 3p. A shell may have gaps between its marks, so its centre is a mean and needn't be a level. Weight in a distant band can pull a mark far out, and the centre too.", "The shares of the highest filled and the lowest empty state are means over any states that are degenerate with them. Those within 0.3 eV can differ, since a flatter band nearby can outweigh that state.", "The rest of the states lies in shells that aren't named, such as most elements' outer s, or in no orbital, as between the atoms. Most metals' empty p shells aren't projected on, so their neighbours' counts and shares take in part of that weight.", "The empty d shell of Sr is projected on for the shares, and not for the counts.", "The d shells of Sr and Eu are wide enough to take in part of the neighbours' states, so their weight in the filled states can be too high.", "These states are calculated without spin–orbit coupling, which would split Eu 4f.", "The remaining notes are on the crystal's structure and ground state.", "r²SCAN can make the volume of a compound of divalent Eu 5% too small.", "r²SCAN puts europium's filled 4f states too high, so the real gap may be much wider than r²SCAN's.", "r²SCAN+rVV10 can choose the wrong magnetic order, or give one to a crystal that really has none."], "caution": "The crystal's structure or ground state is in some doubt; see the notes after the results.", "structure": {"cell": {"a": 6.938, "c": 13.875}, "sites": [["Sr", "2a", 0, 0, 0], ["Sr", "4d", 0, 0.5, 0.25], ["Eu", "2b", 0, 0, 0.5], ["Cl", "16m", 0.2493, 0.2493, 0.3753]], "relaxed_in": "r²SCAN+rVV10", "starting_structure": "a calculated one, made by putting other elements into a structure from the Materials Project or the Crystallography Open Database and relaxing it with the learned potential PET-OMat"}, "values": {"filled_shells": {"Eu 5d": {"electrons_per_atom": 0.8, "centre_eV": -5.82, "lower_mark_eV": -6.5, "upper_mark_eV": -4.7}, "Eu 4f": {"electrons_per_atom": 7.0, "centre_eV": -0.09, "lower_mark_eV": -0.1, "upper_mark_eV": 0.0}, "Cl 3p": {"electrons_per_atom": 5.7, "centre_eV": -5.39, "lower_mark_eV": -6.3, "upper_mark_eV": -4.4}}, "shares_within_0.3_eV_of_the_valence_band_top_percent": {"Eu 4f": 99, "Cl 3p": 1}, "shares_within_0.3_eV_of_the_conduction_band_bottom_percent": {"Eu 5d": 38, "Sr 4d": 34, "Cl 3p": 6, "the rest": 21}, "shares_of_the_highest_filled_state_percent": {"Eu 4f": 97, "Cl 3p": 2}, "shares_of_the_lowest_empty_state_percent": {"Eu 5d": 45, "Sr 4d": 29, "Cl 3p": 6, "the rest": 20}, "other_spins_edge_below_the_valence_band_top_eV": 4.07, "other_spins_edge_above_the_conduction_band_bottom_eV": 0.2, "top_and_bottom_have_opposite_spins": false}, "ground_state": {"method": "r²SCAN+rVV10", "program": "our DFT code", "energy_above_hull_meV_per_atom": 13, "magnetic_order": "ferromagnetic", "kind_of_order_is_decided_in_this_method": false}, "notes_on_the_results": {"notes": ["The remaining notes are on the crystal's structure and ground state.", "The magnetic order is undecided, since the lowest states are too close to rank with confidence.", "The gap depends on the order: in r²SCAN+rVV10 and on the same k-points, another state, with opposed spins and no net moment, has a gap that is 0.08 eV wider."]}, "run_times": {"this_property": ["Our DFT code, r²SCAN+rVV10 single point with density of states, 2 runs (12 atoms, 4×4×4 k-mesh, 9×9×9 k-mesh for the density of states, spin-polarised): 52 to 53 s each on 16 vCPUs (Intel Xeon).", "Of these, the runs added for the analysis of the shells (methods run: r²SCAN+rVV10) used 14 vCPU-minutes.", "Of these, the runs added for the analysis of the band edges (methods run: r²SCAN+rVV10) used 14 vCPU-minutes.", "A calculation may also rest on runs that weren't added for it."]}}